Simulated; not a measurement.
{"property": "core-level binding energies and their shifts (XPS)", "surface": "β-Si₃N₄(0001) with 6.0 NH₂ and 6.0 NH per nm²", "species": "What this step leaves on the surface.", "step": "Next cycle's ligand exchange, on β-Si₃N₄(0001) with 6.0 NH₂ and 6.0 NH per nm²: first HfCl₄ binds at N–H and loses Cl as HCl; then NH₃ replaces the grafted group's Cl with NH₂, releasing HCl (three times); and in this step SiH₂Cl₂ binds at the grafted group's N–H and loses Cl as HCl", "equation": "Hf–N–H* + SiH₂Cl₂ → Hf–N–SiH₂Cl* + HCl", "notation": "A star marks what is bound to the surface. The atoms before a grafted atom count the surface's hydrogens that its ligands have taken, and it may be bonded to more.", "molecules": ["HfCl₄, hafnium tetrachloride", "NH₃, ammonia", "SiH₂Cl₂, dichlorosilane (DCS)", "HCl, hydrogen chloride"], "structure_from": "r²SCAN+rVV10 in our DFT code relaxed it, after a search with a learned potential. Nothing here shows that the step occurs, and the product may have lower forms.", "series": ["Core levels after a step on β-Si₃N₄(0001) with 6.0 NH₂ and 6.0 NH per nm²: first HfCl₄ binds at N–H and loses Cl as HCl; then NH₃ replaces the grafted group's Cl with NH₂, releasing HCl (three times); and in this step SiH₂L₂ binds at the grafted group's N–H and loses L as HL, changing the ligand L", "Core levels after a step on β-Si₃N₄(0001) with 6.0 NH₂ and 6.0 NH per nm²: first HfCl₄ binds at N–H and loses Cl as HCl; then NH₃ replaces the grafted group's Cl with NH₂, releasing HCl (three times); and in this step a precursor of Si binds at the grafted group's N–H and loses Cl as HCl, changing the rest of the precursor", "Core levels after a step on β-Si₃N₄(0001) with 6.0 NH₂ and 6.0 NH per nm², at a grafted M–NH₂: SiH₂Cl₂ binds at N–H and loses Cl as HCl, changing the hydroxide or amide that is grafted beneath"], "slab": "The slab was cut from the bulk crystal, with five atomic planes. Its lowest layers are held at the bulk's places, and their cut bonds are capped with H. Its top was annealed with the learned potential PET-MAD-S 1.6, and r²SCAN+rVV10 then chose among several forms. Here its cell has 46 Si, 72 N, 51 H, Hf and Cl in all, on 1.50 nm², which makes 0.67 of the added species per nm². The crystal's own narrow channels run straight through the slab, to its held back.", "definition": "A binding energy is the energy that takes one electron out of that atom's core shell, with the other electrons relaxed and the nuclei held, as in the main line of an X-ray photoelectron spectrum (XPS). It counts from the clean face's vacuum level, with the substrate's own lines held where they are on the clean face, as spectra are aligned in practice. A measured spectrum counts from the sample's Fermi level, and so lies several eV lower, so it's the distances between the lines here, the substrate's included, that compare with one. A shift is this line less the other, so that a positive one is a higher binding energy. Its initial-state part is the change in the depth of the shell's Kohn–Sham level without a hole, and its final-state part is the rest, which is negative where the hole is better screened. Satellites, multiplets and vibrations are left out.", "method": "Plane-wave PAW DFT in VASP 6.6.1, in r²SCAN, HSE06 and PBEsol, all on that one structure, with a cutoff of 450 eV, real-space projectors, Gaussian smearing of 0.05 eV, the Γ point, and the Coulomb kernel cut off across the vacuum. The PAW files are Si_GW, N_GW, H, Hf_sv_GW and Cl_GW. Each energy is the difference of two self-consistent total energies, with and without the hole (ΔSCF). The hole is spherical and has no spin, and the rest of the core is frozen. The runs have no spin. The electron leaves the slab. Our own classical correction turns the thin slab, with a hole in every cell, into a thick solid with one hole. It treats the hole as a charge in a layered dielectric (after Komsa and Pasquarello, Phys. Rev. Lett. 110, 095505, 2013), whose permittivity is the slab's own answer to a field in r²SCAN. With a hole the bands' fillings are held, with few or no empty bands, so VASP's warnings of too few bands and of their order are expected. The energy is minimised until a step gains under 3 meV, or for at most 16 steps (twice, if those still gain over 30), in PBEsol from the ground state's orbitals, and then in each other functional from the last one's. That aims at the state which grows out of the ground state, though where the hole pulls an empty level down, electrons can drift into it. Charges are Bader's, from critic2, and count the hole's own. They're only a rough guide to a shift, since a hole makes its atom's basin swell, and the border between two atoms of one element moves easily. So a species' gain of Bader electrons overstates what the hole draws from the slab, most of all where its atom is bonded to the surface. A bond here is a distance within about 0.4 Å of the sum of two covalent radii. For H that is 0.3 Å, so a line's fragment may be named without an H that bridges to the surface.", "scale": "The calculation gives only differences, so each functional is made to match one measured line of each element, which no shift depends on: Hf 4f7/2 at 14.2 eV from the Fermi level in hafnium (as given by the X-Ray Data Booklet), with HSE06 made to match r²SCAN on HfCl4 gas instead; Si 2p3/2 at 107.1 eV in SiH4 gas (our estimate from the 107.3 eV that Ozaki et al., 2016 give for Si 2p, which we take for the doublet's centre); Cl 2p3/2 at 207.39 eV in HCl gas (as given by Beach, 1985); N 1s at 405.52 eV in NH3 gas (as given by Jana and Herbert, 2023). ", "known_errors": "Our lab check was on OH, water and small molecules on oxides, half of them on TiO₂. r²SCAN missed 14 measured shifts between two lines of one element in one sample by 0.30 eV on average, or 11% of their mean size (HSE06 by 0.31 eV and PBEsol by 0.29 eV), and by 1.1 at most, and had the right sign in 14 of the 14 of 0.2 eV or more. It missed 4 distances between lines of unlike elements by 0.34 eV on average, or 0.16% (HSE06 by 0.26 eV and PBEsol by 0.53 eV), and by 0.5 at most. That met our own marks. It had no case like this one, with such a species on this sort of substrate, so these values' errors may be larger. A transition metal's own line in a compound is less sure: r²SCAN missed 6 measured shifts of Ti, Cr, Fe and Co between gases by 0.45 eV on average, or 18% (HSE06 by 0.30 eV). The scale of Hf is set in a metallic crystal, and carries over to other materials less well. On such scales r²SCAN's binding energies of gases were off from measurements by -0.1 to +0.1 eV for Sn, -1.2 to -0.3 eV for Ti, -1.1 to -0.3 eV for Cr, +0.3 to +0.4 eV for Fe and +0.2 to +0.9 eV for Co (at most 0.3%), and no other element was tested. A distance between such a line and another element's has that error too, and shifts between like compounds should be surer. On the molecules by which we chose the PAW files, r²SCAN's shifts differed on average from those of all-electron PySCF, whose whole core relaxes, by 0.04 eV for Hf (2%; 3 molecules; 0.25 eV in the final-state part alone), 0.18 eV for Si (7%; 6 molecules; 0.11 eV in the final-state part alone), 0.09 eV for Cl (3%; 7 molecules; 0.03 eV in the final-state part alone) and 0.04 eV for N (1%; 8 molecules; 0.02 eV in the final-state part alone). In tests on a few insulators and semiconductors, a line moved by 0.03 eV on average and 0.16 at most with the holes twice as far apart, at the same coverage (21 holes, in PBEsol); by 0.03 eV on average and 0.10 at most with a thicker slab (9 holes, in PBEsol); by 0.01 eV on average and 0.08 at most with a finer k-mesh (15 holes, in PBEsol); by 0.03 eV on average and 0.13 at most with a cutoff of 600 eV and exact projectors (9 holes, in r²SCAN). Between our thin slabs of one compound, the distance of the substrate's own lines from each other varies by up to about 0.4 eV (0.7 in SrTiO₃). No shift of a surface species from a free molecule was checked against measurements, and such a one also has the error of the face's vacuum level. The lines are for this coverage, and include the field of the species in the other cells. In three PBEsol tests outside metals, a quarter of the coverage moved a line by 0.14 to 0.37 eV, or 14 to 27% of the species' change to the vacuum level. A line also depends on its structure: bonds 0.02 Å shorter moved one molecule's Hf 4f by 0.22 eV.", "doubts_on_the_structure": ["Each line's atom is described by its bonds in the structure that was used."], "substrate": {"about": "Its own lines are of a hole on one atom near the clean slab's middle, which is only 4 Å under its outermost atoms, moved by their initial-state shifts to the mean of that element's atoms there.", "binding_energy_eV": {"Si 2p3/2": {"r²SCAN": 104.67, "HSE06": 104.68, "PBEsol": 104.55}, "N 1s": {"r²SCAN": 400.42, "HSE06": 400.44, "PBEsol": 400.55}}, "standard_deviation_of_those_atoms'_levels_in_r²SCAN_eV": {"Si": 0.05, "N": 0.1}, "electronic_permittivity_in_the_slab's_middle_in_r²SCAN": 4.1, "change_of_the_vacuum_level_from_the_clean_face's_in_r²SCAN_eV": 0.73}, "lines": [{"line": "Hf 4f7/2", "atom": "Hf1", "which_is": "Hf in ClH8HfN3Si, bonded to 3 N, and to 4 N of the surface", "atoms_like_it_with_itself": 1, "bond_lengths_ang": {"N": [2.07, 2.32, 2.41], "surface N": [2.1, 2.11, 2.52, 2.59]}, "height_over_the_clean_face's_outermost_heavy_atom_ang": 0.6, "binding_energy_eV": {"r²SCAN": 19.64, "HSE06": 19.59, "PBEsol": 19.26}, "shifts": [{"from": "free HfCl4's Hf bonded to 4 Cl", "eV": {"r²SCAN": -4.63, "HSE06": -4.68, "PBEsol": -4.62}, "initial-state_part_in_r²SCAN_eV": -3.38, "final-state_part_in_r²SCAN_eV": -1.25}], "in_r²SCAN": {"bader_charge_without_and_with_the_hole_e": [2.48, 2.51], "species'_gain_of_bader_electrons_with_the_hole": 0.58, "correction_for_the_hole's_images_already_included_eV": 2.2}}, {"line": "Si 2p3/2", "atom": "Si2", "which_is": "Si in ClH8HfN3Si, bonded to 2 H, 2 N and Cl", "atoms_like_it_with_itself": 1, "bond_lengths_ang": {"H": [1.48, 1.49], "N": [1.82, 1.88], "Cl": [2.33]}, "height_over_the_clean_face's_outermost_heavy_atom_ang": 3.0, "binding_energy_eV": {"r²SCAN": 105.53, "HSE06": 105.6, "PBEsol": 105.4}, "shifts": [{"from": "the substrate's own line", "eV": {"r²SCAN": 0.86, "HSE06": 0.92, "PBEsol": 0.85}, "initial-state_part_in_r²SCAN_eV": 0.39, "final-state_part_in_r²SCAN_eV": 0.47}, {"from": "free SiH2Cl2's Si bonded to 2 H and 2 Cl", "eV": {"r²SCAN": -3.32, "HSE06": -3.29, "PBEsol": -3.34}, "initial-state_part_in_r²SCAN_eV": -2.13, "final-state_part_in_r²SCAN_eV": -1.19}], "in_r²SCAN": {"bader_charge_without_and_with_the_hole_e": [2.84, 2.23], "species'_gain_of_bader_electrons_with_the_hole": 0.16, "correction_for_the_hole's_images_already_included_eV": 2.51}}, {"line": "Cl 2p3/2", "atom": "Cl3", "which_is": "Cl in ClH8HfN3Si, bonded to Si", "atoms_like_it_with_itself": 1, "bond_lengths_ang": {"Si": [2.33]}, "height_over_the_clean_face's_outermost_heavy_atom_ang": 2.7, "binding_energy_eV": {"r²SCAN": 202.14, "HSE06": 202.1, "PBEsol": 202.18}, "shifts": [{"from": "free SiH2Cl2's Cl bonded to Si", "eV": {"r²SCAN": -4.32, "HSE06": -4.34, "PBEsol": -4.28}, "initial-state_part_in_r²SCAN_eV": -2.95, "final-state_part_in_r²SCAN_eV": -1.37}], "in_r²SCAN": {"bader_charge_without_and_with_the_hole_e": [-0.8, 0.0], "species'_gain_of_bader_electrons_with_the_hole": 0.11, "correction_for_the_hole's_images_already_included_eV": 2.49}}, {"line": "N 1s", "atom": "N4", "which_is": "N in ClH8HfN3Si, bonded to 2 H and Hf", "atoms_like_it_with_itself": 1, "bond_lengths_ang": {"H": [1.01, 1.01], "Hf": [2.07]}, "height_over_the_clean_face's_outermost_heavy_atom_ang": 1.5, "binding_energy_eV": {"r²SCAN": 401.12, "HSE06": 401.12, "PBEsol": 401.18}, "shifts": [{"from": "the substrate's own line", "eV": {"r²SCAN": 0.7, "HSE06": 0.68, "PBEsol": 0.62}, "initial-state_part_in_r²SCAN_eV": 0.1, "final-state_part_in_r²SCAN_eV": 0.6}, {"from": "free NH3's N bonded to 3 H", "eV": {"r²SCAN": -4.4, "HSE06": -4.4, "PBEsol": -4.34}, "initial-state_part_in_r²SCAN_eV": -1.61, "final-state_part_in_r²SCAN_eV": -2.79}], "in_r²SCAN": {"bader_charge_without_and_with_the_hole_e": [-1.42, -1.27], "species'_gain_of_bader_electrons_with_the_hole": 0.22, "correction_for_the_hole's_images_already_included_eV": 2.29}}, {"line": "N 1s", "atom": "N5", "which_is": "N in ClH8HfN3Si, bonded to 2 H, Si and Hf", "atoms_like_it_with_itself": 2, "bond_lengths_ang": {"H": [1.01, 1.02], "Si": [1.88], "Hf": [2.41]}, "height_over_the_clean_face's_outermost_heavy_atom_ang": 2.6, "binding_energy_eV": {"r²SCAN": 402.81, "HSE06": 402.83, "PBEsol": 402.81}, "shifts": [{"from": "the substrate's own line", "eV": {"r²SCAN": 2.39, "HSE06": 2.4, "PBEsol": 2.26}, "initial-state_part_in_r²SCAN_eV": 1.38, "final-state_part_in_r²SCAN_eV": 1.01}, {"from": "free NH3's N bonded to 3 H", "eV": {"r²SCAN": -2.71, "HSE06": -2.69, "PBEsol": -2.71}, "initial-state_part_in_r²SCAN_eV": -0.34, "final-state_part_in_r²SCAN_eV": -2.37}], "in_r²SCAN": {"bader_charge_without_and_with_the_hole_e": [-1.54, -1.36], "species'_gain_of_bader_electrons_with_the_hole": 0.2, "range_of_the_like_atoms'_initial-state_shifts_from_this_one_eV": [0.0, 0.3], "correction_for_the_hole's_images_already_included_eV": 2.44}}, {"line": "N 1s", "atom": "N6", "which_is": "surface N bonded to 2 H and Si, and to Hf of the species", "atoms_like_it_with_itself": 2, "bond_lengths_ang": {"H": [1.01, 1.02], "Si": [1.75], "species Hf": [2.52]}, "hydrogen_bonds": ["donated to N, 2.19 Å from the H"], "height_over_the_clean_face's_outermost_heavy_atom_ang": 0.1, "binding_energy_eV": {"r²SCAN": 402.44, "HSE06": 402.46, "PBEsol": 402.41}, "shifts": [{"from": "the substrate's own line", "eV": {"r²SCAN": 2.02, "HSE06": 2.03, "PBEsol": 1.85}, "initial-state_part_in_r²SCAN_eV": 1.41, "final-state_part_in_r²SCAN_eV": 0.61}], "in_r²SCAN": {"bader_charge_without_and_with_the_hole_e": [-1.64, -1.49], "correction_for_the_hole's_images_already_included_eV": 2.16}}, {"line": "N 1s", "atom": "N7", "which_is": "surface N bonded to H and Si, and to Hf of the species", "atoms_like_it_with_itself": 1, "bond_lengths_ang": {"H": [1.02], "Si": [1.72], "species Hf": [2.1]}, "hydrogen_bonds": ["accepted from N, 2.25 Å from the H"], "height_over_the_clean_face's_outermost_heavy_atom_ang": 0.0, "binding_energy_eV": {"r²SCAN": 400.47, "HSE06": 400.48, "PBEsol": 400.61}, "shifts": [{"from": "the substrate's own line", "eV": {"r²SCAN": 0.05, "HSE06": 0.04, "PBEsol": 0.06}, "initial-state_part_in_r²SCAN_eV": -0.11, "final-state_part_in_r²SCAN_eV": 0.16}], "in_r²SCAN": {"bader_charge_without_and_with_the_hole_e": [-1.74, -1.43], "correction_for_the_hole's_images_already_included_eV": 2.13}}, {"line": "N 1s", "atom": "N8", "which_is": "surface N bonded to 2 Si, and to Hf of the species", "atoms_like_it_with_itself": 1, "bond_lengths_ang": {"Si": [1.68, 1.69], "species Hf": [2.11]}, "height_over_the_clean_face's_outermost_heavy_atom_ang": -1.5, "binding_energy_eV": {"r²SCAN": 399.69, "HSE06": 399.74, "PBEsol": 399.88}, "shifts": [{"from": "the substrate's own line", "eV": {"r²SCAN": -0.73, "HSE06": -0.69, "PBEsol": -0.67}, "initial-state_part_in_r²SCAN_eV": -0.64, "final-state_part_in_r²SCAN_eV": -0.09}], "in_r²SCAN": {"bader_charge_without_and_with_the_hole_e": [-2.15, -1.63], "correction_for_the_hole's_images_already_included_eV": 2.04}}], "agreement_of_the_functionals": {"shifts_whose_sign_they_agree_on": 10, "shifts_whose_sign_they_disagree_on": 0, "other_shifts_within_0.1_eV_of_zero_in_one_or_more": 1, "their_mean_span": "0.07 eV, or 3% of the shifts' mean size"}, "clean_face's_top_atoms'_binding_energies_in_r²SCAN_eV": ["N bonded to 2 H and Si, 0.0 Å deep: 402.16", "Si bonded to 4 N, 1.4 Å deep: 104.83", "N bonded to H and 2 Si, 1.5 Å deep: 400.95", "N bonded to 3 Si, 1.2 Å deep: 400.59", "Si bonded to 4 N, 2.9 Å deep: 104.71", "N bonded to 3 Si, 2.9 Å deep: 400.64"], "structure": {"about": "In Å, with z along the outward normal. The atoms with lines are numbered, and the rest of the species and the slab's nearest atoms follow.", "cell_ang": [[13.158, 0.0, 0.0], [-6.579, 11.395, 0.0], [0.0, 0.0, 23.0]], "atoms": ["Hf1 0.00 0.00 0.00", "Si2 1.83 -1.16 2.44", "Cl3 2.59 -3.34 2.18", "N4 -1.47 1.08 0.99", "N5 1.22 0.57 2.00", "N6 2.26 -1.01 -0.50", "N7 -1.58 -1.25 -0.59", "N8 0.43 -0.05 -2.06", "H 0.29 -2.64 1.30", "H -2.43 1.13 0.66", "H -1.31 1.92 1.53", "N 0.31 -1.67 1.58", "H -0.50 -1.52 2.19", "H 0.47 0.91 2.60", "H 1.96 1.26 2.06", "H 3.21 -0.78 2.04", "H 1.66 -1.23 3.91", "H 3.08 -0.80 0.06", "H 2.17 -2.02 -0.54", "H -2.23 -1.43 0.18", "Si 2.10 -0.24 -2.07", "Si -0.57 -0.05 -3.42", "Si -2.06 -2.19 -1.94", "H -3.07 0.23 -1.38", "H -4.31 1.79 -0.43", "H 1.32 2.68 0.29", "H 0.01 -4.24 -0.52", "N -3.94 2.73 -0.55", "N 0.77 2.42 -0.52", "H -0.06 3.02 -0.52", "H -4.02 3.27 0.29", "H 1.25 -4.97 0.31", "N 2.82 1.31 -1.86", "N -1.62 1.34 -3.35", "N 2.59 -1.09 -3.47", "N -3.78 -2.45 -1.80", "N -1.58 -1.45 -3.44", "N 0.37 -0.06 -4.89", "H -1.91 3.14 -1.37", "N -1.43 -3.79 -2.04", "H 5.06 -0.63 -1.26"]}, "run_times": ["the ground state of a slab in VASP, in PBEsol and then r²SCAN and then HSE06, with its answer to a field (171 atoms): 2,158 s on 16 vCPUs (AMD EPYC).", "a core hole of a slab in VASP, in PBEsol and then r²SCAN and then HSE06, 8 runs (171 atoms): 875 to 1,271 s each on 16 vCPUs (AMD EPYC, Intel Xeon)."]}